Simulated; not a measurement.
{"step": "SiCl2F* → SiClF* + Cl*", "face": "δ-Ni₂Si(100)", "about": "Part of a network of reactions for the thermal atomic layer deposition of Ni2Si on itself. The slab was cut from the crystal at rev-vdW-DF2's lattice (a = 5.016, b = 3.715, c = 7.040 Å), and is 6.9 Å thick, with its lowest 44% of atoms held and Ni outermost. In rev-vdW-DF2 it had the lowest surface energy, by only 1 to 3%, of 57 endings of 9 low-index faces that aren't polar, each in its smallest cell, at chemical potentials midway between those of the film's equilibria with its two neighbouring solids. In rev-vdW-DF2's tests of this slab with Cl, CO and an adatom, a finer k-mesh than the energies' moved an energy of adsorption by up to 0.007 eV (0.5%), a wider cell (where the site was the same) by 0.009 eV (0.7%), and more held layers by 0.07 eV (5.0%), where the percentages are of those energies' mean size. The film is taken to be this form of the crystal, though it may grow in another, or be amorphous.", "method": "Plane-wave PAW DFT in our DFT code. rev-vdW-DF2 made the structures and vibrations, from starts that learned potentials proposed, and r²SCAN+rVV10, optB88-vdW and RPBE are single points on those structures. optB88-vdW is close kin to rev-vdW-DF2, so their agreement shows little, and RPBE has no dispersion, so it binds large fragments too weakly. A star marks what is adsorbed. Each fragment is alone in its cell on a clean face, where a film that grows is crowded and rough. Energies are electronic, with no zero-point energy unless they say so. The slab is Ni48Si24, with its lowest 32 atoms held, in a cell of 1.05 nm² by 22.5 Å, with a dipole correction. Its k-mesh is 2×2 shifted for structures and 3×3 for energies, which are extrapolated from a Gaussian smearing of 0.2 eV. Each energy had a search for lower electronic states. rev-vdW-DF2's also tested for a magnet, and the other methods have spin only where it found one. Wavenumbers are with the slab held still, so by the reduced mass the stretch of a bond to one of its atoms is too low, by up to about half where that atom is much the lighter. Reactants and products are each at their lowest found, and apart, from runs that aren't among those timed here. Atoms count as bonded within 1.22 times the sum of their covalent radii plus 0.1 Å, and hollows of different stacking aren't told apart.", "search": "The learned potential PET-MAD began 18 scans and 40 guesses with the bonds half made, and refined the lowest, which it also tried at 24 other places. Another learned potential climbed from 32 copies of the lowest tops. DFT tried 3 of the lowest paths, and a lower one may exist. Moves between sites and conformers are taken to be faster than the step. One calculator jumped between all these structures, which is the likely cause of any warning on its trajectory's energy.", "known_errors": ["Against 15 barriers of small molecules on Ru, Rh, Ir and NiAl, derived from measurements (three are those of functionals that match molecular beams, one of them RPBE), the mean absolute error was 0.41 eV (46% of the mean size) in rev-vdW-DF2, 0.50 (55%) in r²SCAN+rVV10, 0.35 (39%) in optB88-vdW and 0.16 (18%) in RPBE. On average rev-vdW-DF2 put the 7 from the gas 0.56 eV (77%) too low, the 5 splittings on the surface 0.29 eV (31%) too low and the 3 recombinations 0.28 eV (22%) too high. In rev-vdW-DF2, 29 differences between them of over 0.2 eV (0.87 on average) were 58% off, and 86% had the right sign. So rev-vdW-DF2 missed our pass mark (0.2 eV and 25%, with differences under 50% off and 85% right in sign). RPBE met it. Trends between faces are barely tested. No measured case had a halogen, a precursor or a large ligand, or was on Mo or a silicide.", "A random 162 steps were searched again on PET-MAD alone, about three times as hard and from another seed. In rev-vdW-DF2 its top was over 0.1 eV lower (about 14% of a typical barrier) in 24, and that much higher in 11. Only 10 of the lower ones were converged saddles that lead to the products, and those were at most 0.5 eV lower.", "As a test of the program alone, VASP made r²SCAN+rVV10 single points on the same structures for 1099 steps of smaller fragments without spin. Its barriers differed from our DFT code's by a mean 0.004 eV (0.6% of their mean size), and by at most 0.03."], "outcome": "On the lowest proposed path DFT couldn't converge this step's saddle, so the barrier is only an estimate, which may be too high or too low. The top is no stationary point: DFT relaxed it with its reacting coordinates held where PET-MAD's path was highest, and with springs on any other bond within the adsorbate that was about to part. ", "reaction_energy_eV": {"rev-vdW-DF2": -0.17, "r²SCAN+rVV10": -0.36, "optB88-vdW": -0.02, "RPBE": -0.04, "range": "0.34 eV, 231% of their mean size (0.34 eV without RPBE)", "signs": "too near zero to tell"}, "in_rev-vdW-DF2": {"apart": {"SiCl2F*": "Si to 1 Ni; Cl to 1 Ni (×2)", "Cl*": "Cl to 2 Ni", "SiClF*": "Si to 3 Ni and 1 Si; Cl to 1 Ni"}, "at_the_top": {"bonds_to_the_slab_Å": {"Si2–Ni(s)": [2.2, 2.28, 2.48], "Cl3–Ni(s)": [2.33], "Cl4–Ni(s)": [2.2]}, "own_bonds_Å": {"F1–Si2": 1.6, "Si2–Cl3": 2.18}, "bader_charge_e": -0.2, "bader_charges_e": {"F1": -0.85, "Si2": 1.76, "Cl3": -0.62, "Cl4": -0.49}, "work_function_eV": {"clean": 4.95, "with_it": 5.42}, "d_band_centre_of_the_bonded_atoms_when_clean_eV": -1.52, "largest_move_of_a_slab_atom_Å": 0.44, "wavenumbers_cm-1": "95i 41 55 114 134 166 188 238 268 286 417 847", "structure_Å": "F1 0.00 0.00 2.16; Si2 0.94 0.83 1.17; Cl3 2.80 0.74 2.30; Cl4 0.75 3.47 2.04; Ni(s) 0.78 0.66 -1.31; Ni(s) 0.16 2.59 0.11; Ni(s) 2.80 0.12 0.06"}}, "run_times": ["a search for a fragment's poses with the learned potential PET-MAD (76 atoms): 415 s on 16 vCPUs (AMD EPYC).", "a search for a step's saddles with the learned potential PET-MAD (76 atoms): 1,486 s on 16 vCPUs (AMD EPYC).", "rev-vdW-DF2 search for a saddle and its ends in our DFT code, with the learned potential PET-MAD choosing the steps (76 atoms): 1,317 s on 16 vCPUs (AMD EPYC).", "rev-vdW-DF2 relaxation of a slab in our DFT code (72 atoms): 23 s on 16 vCPUs (AMD EPYC).", "rev-vdW-DF2 single point on a slab in our DFT code, with a search for lower electronic states, 3 runs (72 to 76 atoms): 21 to 306 s each on 16 vCPUs (AMD EPYC, Intel Xeon).", "r²SCAN+rVV10 single point on a slab in our DFT code, with a search for lower electronic states, 2 runs (72 to 76 atoms): 89 to 539 s each on 16 vCPUs (AMD EPYC, Intel Xeon).", "optB88-vdW single point on a slab in our DFT code, with a search for lower electronic states, 2 runs (72 to 76 atoms): 32 to 178 s each on 16 vCPUs (AMD EPYC, Intel Xeon).", "RPBE single point on a slab in our DFT code, with a search for lower electronic states, 2 runs (72 to 76 atoms): 26 to 35 s each on 16 vCPUs (AMD EPYC).", "searches for saddles and their ends with a learned potential, and not DFT (76 atoms): 16 s on one shared H100.", "rev-vdW-DF2 force constants of an adsorbate by finite differences in our DFT code (76 atoms): 332 s on 16 vCPUs (AMD EPYC)."]}